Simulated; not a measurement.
{"formula": "WO3", "space_group": "Pbcn", "property": "doping limits", "method": {"name": "r²SCAN supercells of the charged native defects, at one k-point, corrected for their size, and set against HSE06's band edges", "program": "VASP 6.6.1, with our DFT code for the band edges and the permittivity, and pydefect 0.10.1 for the correction", "known_error": "Where two crystals' limits differed by 0.75 eV or more, the one with the lower value had reached the higher measured carrier density in 26 of 26 p-type pairs, mostly against three oxides, and 36 of 47 n-type ones, and in wide gaps the limits can be too hopeful by 0.7 eV or more."}, "notes": ["A limit is the Fermi level at which the first of these native defects costs nothing, and says nothing of whether a dopant dissolves or is shallow.", "The remaining notes are on the crystal's structure and ground state.", "A measured crystal that otherwise matches it is reported with a distortion to a lower symmetry, which the calculated one lacks.", "The gap in r²SCAN is typically 20 to 30% too narrow, by our tests."], "caution": "Some of these results are doubtful; see the notes after them.", "structure": {"cell": {"a": 7.338, "b": 7.769, "c": 7.58}, "sites": [["W", "8d", 0.2482, 0.2181, 0.0279], ["O", "8d", 0.0004, 0.2206, 0.9655], ["O", "8d", 0.2144, 0.2424, 0.2594], ["O", "8d", 0.2181, 0.4948, 0.0122]], "relaxed_in": "r²SCAN", "starting_structure": "a calculated one from the Materials Project"}, "values": {"host_band_gap_eV": 2.88, "p_type_limit_above_valence_band_eV": 1.87, "n_type_limit_below_conduction_band_eV": -1.03, "growth_for_these_limits": "the best for each doping"}, "ground_state": {"method": "r²SCAN", "program": "our DFT code", "energy_above_hull_meV_per_atom": 0, "magnetic_order": "none"}, "notes_on_the_results": {"notes": ["The limits are from vacancies of W and O; interstitial W and O; the antisites O on W and W on O. Net charges are in brackets, with any spin. With its electrons paired, each is taken at its usual charges, or, if it has none, at growing charges of both signs, up to one that is too great for it, and beyond 4 only as far as its ions' full charges lead. Unpaired electrons are tried where one of those states has a level for them. A listed state needn't be the defect's stable one anywhere in the gap, and at a high charge may include carriers that the host traps beside it. The supercell has 64 atoms, and its images lie 10.5 Å apart. There, at one mean-value k-point, away from Γ, VASP relaxed 43 defect structures with PBEsol, and then, with r²SCAN, each defect's best at each charge that it held. A relaxation stops, often at its first step in the second functional, once it is predicted to gain under 4 meV more in the first or 8 meV in the second, and that gain is counted. One that runs out of steps may have up to 50 meV left. The size correction (after Kumagai and Oba) uses a static permittivity of 11 to over 200 by axis.", "Aligned by the mean electrostatic potential, HSE06's valence-band top lies 0.68 eV below r²SCAN's, and its conduction-band bottom 0.30 eV above r²SCAN's, whose gap is 1.90 eV with the supercell's settings. These values leave out spin–orbit coupling, which narrows the ground state's gap by 0.07 eV. HSE06 can make a gap this wide too narrow, and both limits too hopeful. In our tests the limits were up to 0.7 eV too hopeful in main-group oxides and nitrides, and the gaps fell shortest in salts, while those of titanates and a tantalate were about right. The chemical potentials are bounded by the crystal's competing phases, calculated in our DFT code with r²SCAN at 0 K, and by O₂ at 1000 K and 1 bar, with free energies from CODATA and the NIST-JANAF tables. Any lower form of its own formula is ignored.", "p-type limit: 1.87 eV, counted from the valence-band top into the gap. With the Fermi level there, interstitial W (6+) costs nothing. This is in the growth that favours p-type doping most, with chemical potentials, counted from the elements at 0 K, of −5.95 eV for W and −1.10 eV for O, in equilibrium with O₂ gas at 1000 K and 1 bar.", "In that growth, with the Fermi level at the valence-band top, the formation energies, in the order in which the donors would pin it, are −11.23 eV for interstitial W (6+), −14.48 eV for W on O (8+), −11.88 eV for interstitial W (7+, spin 1/2), −3.06 eV for the O vacancy (2+), −6.74 eV for W on O (6+) and 8.69 eV for O on W (+, spin 1/2). For W on O (4+) there is only a rough estimate from PBEsol, by which it would pin the Fermi level later. Interstitial W (6+) has 6 O at 1.75 to 2.07 Å, and one O atom has moved 1.4 Å towards it.", "n-type limit: −1.03 eV, counted from the conduction-band bottom into the gap, and so inside the band. Only with the Fermi level there would the W vacancy (6−) cost nothing. This is in the growth that favours n-type doping most, with chemical potentials, counted from the elements at 0 K, of −2.39 eV for W and −2.29 eV for O, in equilibrium with solid W₉O₂₆ (structure by analogy). The limit depends on how stable solid W₉O₂₆ really is, for which only a predicted structure was used.", "In that growth, with the Fermi level at the conduction-band bottom, the formation energies, in the order in which the acceptors would pin it, are 6.18 eV for the W vacancy (6−), 2.93 eV for interstitial O (2−), 7.80 eV for the W vacancy (5−, spin 1/2), 10.58 eV for O on W (5−, spin 1/2), 10.42 eV for O on W (4−), 10.47 eV for O on W (3−, spin 1/2), 3.89 eV for interstitial O (−, spin 1/2) and 11.77 eV for O on W (2−). Where a defect costs more at a greater charge, by these energies it never takes that charge with the Fermi level in the gap. Around the W vacancy (6−), its 5 nearest O (at first 1.76 to 2.08 Å away) move about 0.2 Å outwards.", "O on W (2+) is left out, since it doesn't hold that charge here, and takes electrons from the valence band or from distant atoms. W on O (2+), W on O (7+), the W vacancy (7−), O on W (6−), W on O (2−) and W on O (−) are left out, since each doesn't hold that charge here, and gives electrons to the conduction band or to distant atoms. Whether a defect holds a charge was tested only in PBEsol or r²SCAN, so a state that is left out might be held with the Fermi level between r²SCAN's band edge and HSE06's. The n-type limit lies beyond r²SCAN's own band edge, so such a state could pin the Fermi level sooner. A hole or an electron in a wide orbital that is made of a band's own states is taken to move with that band's edge from r²SCAN to HSE06. The formation energies above include that change, which is 0.30 eV for O on W (5−, spin 1/2). Far inside a band, a charge state that wasn't calculated can form first. So may one that the defect doesn't hold at the band's edge. Such a limit can therefore be too hopeful, by up to about 1 eV."]}, "run_times": {"this_property": ["Our DFT code, HSE06 single point (32 atoms, 3×3×3 k-mesh): 70 s on 16 vCPUs (AMD EPYC).", "Our DFT code, r²SCAN single point with band energies (32 atoms, 54 k-points, bands at 4 k-points): 9 s on 16 vCPUs (AMD EPYC).", "Our DFT code, r²SCAN DFPT Γ-point phonons, permittivity and Born charges with their ground state (32 atoms, 36 k-points, further k-points of its own for the field's response): 3.5 min on 16 vCPUs (AMD EPYC).", "Our DFT code, r²SCAN DFPT Γ-point phonons with their ground state (32 atoms, 128 k-points): 3.9 min on 16 vCPUs (AMD EPYC).", "pydefect, finite-size charge corrections, 57 runs: 2 to 4 s each on 4 vCPUs, summing to 2.6 min.", "Its runs, timed or not, include those on the perfect crystal, and any on an element, but not those behind its hull of competing phases."]}}